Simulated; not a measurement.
{"formula": "V3PtC", "space_group": "Pm-3m", "property": "altermagnetism and spin splitting", "method": {"name": "r²SCAN", "program": "dft", "known_error": "Its classing of a given order agreed with a second analysis for all 137 antiferromagnets in our tests, so it is as sure as the calculated order and structure."}, "notes": ["The values leave out spin–orbit coupling.", "The remaining notes are on the crystal's structure and ground state.", "r²SCAN can give a metal moments that are too large, or that the real one lacks, and can choose the wrong order."], "caution": "The crystal's structure or ground state is in some doubt; see the notes after the results.", "values": {"is_altermagnet": false, "largest_spin_moment_within_a_sphere_μB": 0.74}, "structure": {"cell": {"a": 3.963}, "sites": [["V", "3c", 0, 0.5, 0.5], ["Pt", "1a", 0, 0, 0], ["C", "1b", 0.5, 0.5, 0.5]], "relaxed_in": "r²SCAN", "starting_structure": "a calculated one from the Alexandria database"}, "ground_state": {"method": "r²SCAN", "program": "dft", "energy_above_hull_meV_per_atom": 70, "magnetic_order": "antiferromagnetic"}, "notes_on_the_results": {"notes": ["In the calculated order, spins are opposed in 1/3 of the V–V pairs at 2.80 Å and in 1/3 at 3.96 Å. The real crystal's pattern can be another.", "It isn't an altermagnet, since a translation takes one spin's atoms to the other's, which makes the two spins' bands the same at every k-point. None of the orders that were searched is one.", "The remaining notes are on the crystal's structure and ground state.", "In its magnetic order, a distortion shifts atoms by up to 0.02 Å, which is averaged out in the structure that is given."]}}